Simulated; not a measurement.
{"formula": "Ca2Hf7O16", "space_group": "R-3", "property": "point defect", "of": {"defect": "N on O's site", "site": ["O", "6c", 0, 0, 0.4263]}, "method": {"name": "r²SCAN supercell at one k-point, searched from several starting structures in PBEsol, relaxed in VASP, given its energies by single points in our DFT code, corrected for its size, and set against HSE06's band edges", "program": "VASP 6.6.1 for the supercells' structures, with our DFT code for their energies, our DFT code for the band edges and the permittivity, and pydefect 0.10.1 for the correction", "known_error": "Twenty-four acceptors' levels were 0.26 eV from measured ones on average, and mostly too deep; formation energies were 0.5 eV off for Schottky and Frenkel pairs, nearly all in halides, and a like calculation of neutral oxygen vacancies was 0.8 eV off. All those tests but the oxygen vacancies' had VASP's energies for the supercells, and not our DFT code's. The cells weren't relaxed again in our DFT code, which would usually change the energies only slightly. A capture's relaxation and emission peak are more sensitive to that."}, "notes": ["No charge more positive than +3 was calculated, though it may reach one, so a level may be missing, and the formation energy too high. Only the nearest neighbours are listed, so longer bonds may be left out. HSE06 often makes so wide a gap too narrow, by a few tenths of an eV or, in the widest, by over 2 eV, so levels may lie further from one edge or both than is given, and one just inside the true gap may be missed. The edges' error also passes into the formation energies of charged states, and of those with a shallow or localised carrier.", "The remaining notes are on the crystal's structure and ground state.", "The gap in r²SCAN is typically 20 to 30% too narrow, by our tests."], "values": {"host_band_gap_eV": 5.98, "stable_charges": null, "transition_levels": [{"charges": "+3/+2", "above_valence_band_eV": null, "below_conduction_band_eV": null}, {"charges": "+2/+1", "above_valence_band_eV": null, "below_conduction_band_eV": null}, {"charges": "+1/-1", "above_valence_band_eV": 1.93, "below_conduction_band_eV": 4.04}], "formation_energy_with_fermi_level_at_valence_band_top_eV": {"+3": null, "+2": null, "+1": null, "0": 2.74, "-1": 4.21}, "formation_energy_with_fermi_level_in_mid_gap_eV": 1.23, "growth_for_these_energies": {"favours_the_defect": "most", "chemical_potentials_from_elements_at_0_K_eV": {"N": -1.03, "O": -4.12}, "in_equilibrium_with": ["N₂ gas at 1000 K and 1 bar", "solid HfO₂ from the Materials Project", "solid Hf₃O₃N₂ from our own calculations"]}, "unpaired_electrons": {"+3": null, "+2": null, "+1": null, "-1": 0}, "capture_of_a_carrier": {"charge_before": 0, "captures": "electron", "zero_phonon_line_eV": 4.51, "relaxation_energy_eV": null, "mean_phonon_energy_meV": null, "huang_rhys_factor": null, "classical_barrier_to_nonradiative_capture_eV": null, "emission_peak_if_radiative_eV": null, "emission_width_at_300_K_eV": null}}, "structure": {"cell": {"a": 6.327, "c": 26.355}, "sites": [["Ca", "6c", 0, 0, 0.3333], ["Hf", "3a", 0, 0, 0], ["Hf", "18f", 0.0016, 0.3725, 0.8859], ["O", "6c", 0, 0, 0.238], ["O", "6c", 0, 0, 0.4263], ["O", "18f", 0.0076, 0.2882, 0.9596], ["O", "18f", 0.0135, 0.2876, 0.1361]], "relaxed_in": "r²SCAN", "starting_structure": "a calculated one from the Materials Project"}, "ground_state": {"method": "r²SCAN", "program": "our DFT code", "energy_above_hull_meV_per_atom": 3, "magnetic_order": "none"}, "notes_on_the_results": {"notes": ["Charges from +3 to −1 were calculated, in a supercell of 75 atoms whose images lie 9.5 Å apart. There, at one mean-value k-point, away from Γ, VASP relaxed 20 defect structures with PBEsol, and then, with r²SCAN, the best at each charge that the defect held. A relaxation stops, often at its first step in the second functional, once it is predicted to gain under 4 meV more in the first or 8 meV in the second, and that gain is counted. One that runs out of steps may have up to 50 meV left. The size correction (after Kumagai and Oba) uses a static permittivity of 18.3 to 18.9 by axis. Of three sites it is on the one that is lowest at a charge of −1, by 0.12 and 0.44 eV in PBEsol. Its other charges were started only there, and on another site its levels may differ. Of the four sites that O has, only three were calculated.", "Aligned by the mean electrostatic potential, HSE06's valence-band top lies 0.70 eV below r²SCAN's, and its conduction-band bottom 0.42 eV above r²SCAN's, whose gap is 4.86 eV with the supercell's settings. These values leave out spin–orbit coupling, which hardly changes the ground state's gap. Unless it is said below, a deep level stays put while those edges move, so its depth changes by that edge's shift.", "The formation energies and levels are from single points in our DFT code with r²SCAN, at the same k-point, on the structures that VASP relaxed: the perfect cell's and the defect's at charges of +3, +2, +1, 0 and −1. The elements' energies are our DFT code's too, as the chemical potentials are. The structures, the spins, the orbitals that decide which states count and the relaxation that follows a capture are VASP's. So are r²SCAN's own gap and band edges above, and the energy by which the perfect crystal traps a carrier, which therefore compares only roughly with the energies here.", "The level (+1/−1) takes more than one electron at once (negative U), and there the charge 0 lies 0.46 eV higher.", "At a charge of −1, it has 3 Hf at 2.03 Å, 1 Ca at 2.39 Å and 3 O at 2.59 Å, where O had 3 Hf at 2.08 Å, 1 Ca at 2.45 Å and 3 O at 2.51 Å. At a charge of +1, it has 1 O at 1.49 Å and 2 Hf at 2.07 Å, where O had 3 Hf at 2.08 Å, 1 Ca at 2.45 Å and 3 O at 2.51 Å (of which 1 Ca is now 3.86 Å away, 1 Hf is now 3.42 Å away and 2 O are now 2.77 to 2.93 Å away), and lies 1.6 Å off the site. At a charge of +2, with one unpaired electron and 65% of the atoms' spin on one N, it has 1 O at 1.37 Å, 1 Hf at 2.12 Å and 1 Ca at 2.27 Å, where O had 3 Hf at 2.08 Å, 1 Ca at 2.45 Å and 3 O at 2.51 Å (of which 2 Hf are now 3.61 Å away and 3 O are now 2.85 to 3.93 Å away), and lies 1.9 Å off the site. At a charge of +3, it has 2 O at 1.42 to 1.51 Å and 2 Hf at 2.08 to 2.25 Å, where O had 3 Hf at 2.08 Å, 1 Ca at 2.45 Å and 3 O at 2.51 Å (of which 1 Ca is now 2.83 Å away, 1 Hf is now 3.52 Å away and 2 O are now 3.03 to 3.08 Å away), and lies 1.3 Å off the site.", "These energies put the crystal 3 meV per atom above its competing phases of other formulas, which is within the functional's error, so it is taken as level with them, which narrows the chemical potentials' range or fixes them.", "At a charge of 0 the defect can capture an electron from the conduction-band bottom, which frees 4.51 eV. The energy that the atoms then give to phonons is too sensitive to the small forces that were left on the initial structure, so it isn't given, and nor is what follows from it. Any error in HSE06's gap passes into these energies. This capture is at the level (0/−1), 1.47 eV above the valence-band top and 4.51 eV below the conduction-band bottom. That isn't among the levels above, since the state at a charge of 0 misses being stable by 0.46 eV where it comes nearest. In that state, with one unpaired electron and 60% of the atoms' spin on one N, it has 3 Hf at 2.10 to 2.15 Å, 3 O at 2.43 to 2.58 Å and 1 Ca at 2.48 Å, where O had 3 Hf at 2.08 Å, 1 Ca at 2.45 Å and 3 O at 2.51 Å. The electron is taken from its band's edge, though by this method it first traps itself in this crystal, by perhaps 1.08 eV, which would lower the zero-phonon line by as much.", "N₂ and O₂ are taken as no richer than at 1000 K and 1 bar, and all else is at 0 K. With the Fermi level near enough to the valence-band top, or less than 1.76 eV below the conduction-band bottom, its energy is below zero, so it would form until it had pushed the Fermi level back.", "With two or more holes, this defect may have a lower structure than the search found, since the atoms around it can then bond or move in more ways than were tried. So the values that this is likeliest to change aren't given, and the others are for the structures that were found."]}, "run_times": {"this_property": ["Our DFT code, r²SCAN single point, 7 runs: from 12 s (25 atoms, 32 k-points) to 2.0 min (75 atoms, 1 k-point, spin-polarised, charged cell) on 4 vCPUs (Intel Xeon), summing to 7.3 min.", "Our DFT code, HSE06 single point with band energies (25 atoms, 25 k-points, bands at 2 k-points): 86 s on 16 vCPUs (AMD EPYC).", "Our DFT code, r²SCAN single point with band energies (25 atoms, 81 k-points, bands at 4 k-points): 24 s on 4 vCPUs (Intel Xeon 6975P-C).", "Our DFT code, r²SCAN DFPT Γ-point phonons, permittivity and Born charges with their ground state (25 atoms, 32 k-points, further k-points of its own for the field's response): 3.0 min on 4 vCPUs (AMD EPYC 9R45).", "pydefect, finite-size charge corrections, 23 runs: 2 to 3 s each on 4 vCPUs (AMD EPYC), summing to 55 s.", "Its runs, timed or not, include those on the perfect crystal, and any on an element, but not those behind its hull of competing phases."]}}